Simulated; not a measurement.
{"formula": "AgMg2InTe4", "space_group": "I-42m", "property": "infrared spectrum", "method": {"name": "r²SCAN+rVV10, from the harmonic vibrations at Γ and the Born charges, with the response to a field in r²SCAN", "program": "dft", "known_error": "In our tests of r²SCAN on 200 measured infrared and Raman lines of 41 crystals, half of the frequencies were within 1.6% and nine in ten within 7%, soft ones worst, but no intensity was compared with a measurement."}, "notes": ["By symmetry, the optical modes are 2A1 + 2B1, seen in Raman spectra alone; 4B2 + 6E, seen in both Raman and infrared spectra; and A2, seen in neither.", "The lines are at their harmonic, transverse frequencies. Stability away from Γ wasn't calculated. Intensities are areas, averaged over directions and for a mole of the formula as it's written. A relative one has the largest as 100, and is null where symmetry forbids the line. Brackets give the direction of the field that is absorbed. Only the main shares of the kinetic energy are given. A line with no motion named may still stretch bonds.", "The values leave out spin–orbit coupling.", "The remaining notes are on the crystal's structure and ground state.", "r²SCAN+rVV10 puts Cu's and Ag's filled d levels too high, so such a compound's gap is typically 0.6 to 1.1 eV too narrow, and can close.", "With spin–orbit coupling a gap in r²SCAN+rVV10 is usually too narrow, so it needn't be nearer the real one than the gap without."], "structure": {"cell": {"a": 6.483, "c": 12.724}, "sites": [["Ag", "2a", 0, 0, 0], ["Mg", "4d", 0, 0.5, 0.25], ["In", "2b", 0, 0, 0.5], ["Te", "8i", 0.2496, 0.2496, 0.1259]], "relaxed_in": "r²SCAN+rVV10", "starting_structure": "a calculated one from the Alexandria database"}, "values": {"infrared_active_lines": 10, "strongest_line_cm-1": 246, "its_intensity_km_per_mol": 597, "total_intensity_km_per_mol": 1459, "highest_polar_longitudinal_frequency_cm-1": 281, "lines": [{"frequency_cm-1": 37, "symmetry": "E (⊥ c)", "relative_intensity": 0, "raman_active": true, "kinetic_energy": "Te 58%, Ag 32%"}, {"frequency_cm-1": 46, "symmetry": "B2 (∥ c)", "relative_intensity": 0, "raman_active": true, "kinetic_energy": "Ag 43%, Te 33%, In 24%"}, {"frequency_cm-1": 62, "symmetry": "E (⊥ c)", "relative_intensity": 0, "raman_active": true, "kinetic_energy": "Te 58%, In 28%"}, {"frequency_cm-1": 69, "symmetry": "B1", "relative_intensity": null, "raman_active": true, "kinetic_energy": "Te 79%, Mg 21%"}, {"frequency_cm-1": 117, "symmetry": "A2", "relative_intensity": null, "raman_active": false, "kinetic_energy": "Te 100%"}, {"frequency_cm-1": 118, "symmetry": "A1", "relative_intensity": null, "raman_active": true, "kinetic_energy": "Te 100%"}, {"frequency_cm-1": 120, "symmetry": "E (⊥ c)", "relative_intensity": 5, "raman_active": true, "kinetic_energy": "Te 49%, Ag 47%", "motion": "stretches Ag–Te"}, {"frequency_cm-1": 121, "symmetry": "B2 (∥ c)", "relative_intensity": 9, "raman_active": true, "kinetic_energy": "Te 46%, Ag 43%", "motion": "stretches Ag–Te"}, {"frequency_cm-1": 132, "symmetry": "A1", "relative_intensity": null, "raman_active": true, "kinetic_energy": "Te 100%"}, {"frequency_cm-1": 166, "symmetry": "E (⊥ c)", "relative_intensity": 36, "raman_active": true, "kinetic_energy": "In 55%, Te 45%"}, {"frequency_cm-1": 169, "symmetry": "B2 (∥ c)", "relative_intensity": 14, "raman_active": true, "kinetic_energy": "Te 50%, In 49%"}, {"frequency_cm-1": 235, "symmetry": "B1", "relative_intensity": null, "raman_active": true, "kinetic_energy": "Mg 79%, Te 21%", "motion": "stretches Mg–Te"}, {"frequency_cm-1": 246, "symmetry": "E (⊥ c)", "relative_intensity": 100, "raman_active": true, "kinetic_energy": "Mg 83%, Te 16%", "motion": "stretches Mg–Te"}, {"frequency_cm-1": 253, "symmetry": "E (⊥ c)", "relative_intensity": 14, "raman_active": true, "kinetic_energy": "Mg 93%", "motion": "stretches Mg–Te"}, {"frequency_cm-1": 259, "symmetry": "B2 (∥ c)", "relative_intensity": 65, "raman_active": true, "kinetic_energy": "Mg 93%", "motion": "stretches Mg–Te"}]}, "ground_state": {"method": "r²SCAN+rVV10", "program": "dft", "energy_above_hull_meV_per_atom": 9, "magnetic_order": "none"}, "notes_on_the_results": {"notes": ["The Born charges, as means over directions and each element's atoms, are 1.07 for Ag, 1.92 for Mg, 2.67 for In and −1.90 for Te."]}, "run_times": {"this_property": ["r²SCAN+rVV10 finite-difference Γ-point phonons with their ground state (8 atoms, 75 k-points): 2.7 min on 16 vCPUs (AMD EPYC).", "r²SCAN DFPT permittivity and Born charges with their ground state (8 atoms, 75 k-points, 144-point k-mesh for the field's response in a reduced basis): 4.6 min on 16 vCPUs (Intel Xeon).", "Together these used 2.0 vCPU-hours."]}}